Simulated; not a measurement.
{"formula": "KNi4(PO4)3", "space_group": "Pnnm", "property": "relaxed structure and formation energy", "method": {"name": "r²SCAN+U (U = 2.4 eV on Ni)", "program": "dft", "known_error": "On oxides and halides with a U in our tests, it missed measured formation enthalpies by 0.03 eV per atom and volumes by 1% on average. Its competing phases and elements may have used any of our builds. Put on one zero, their energies agreed within 0.13 meV per atom in nine of ten, but about one magnetic run in fifty ended in another state."}, "notes": ["A learned potential took the relaxation's first steps, and DFT finished it. No distortion of lower symmetry was looked for, except any that an order of spins or orbitals brings, so the crystal may be unstable against one.", "The hull is built from a list of measured and predicted phases of these elements, in the same method. Most of those were relaxed by a learned potential and then loosely by DFT, which in a few left the potential's cell as it was.", "The energies of the metals with a U, and of O₂, F₂ and Cl₂, each have a shift that is fitted to measured formation enthalpies.", "A label such as Ni1 counts that element's sites, in the structure's order.", "The formation energy is relative to bcc K, Ni's fitted energy, black P (measured enthalpies usually start from red P or else from white P, which lies higher) and O₂'s fitted energy.", "Our list of phases has no other structure of this formula, so none was compared.", "In our tests on oxides of divalent Mn or Ni, the gap in r²SCAN with a U was mostly too narrow, by up to 1.8 eV.", "r²SCAN+U can choose the wrong magnetic order, or give one to a crystal that really has none."], "values": {"formation_energy_eV_per_atom": -2.075, "energy_above_hull_meV_per_atom": 6, "band_gap_eV": 3.38, "gap_is_direct": false, "least_direct_gap_eV": 3.67, "density_g_per_cm3": 3.91, "volume_Å3_per_atom": 11.86, "magnetic_order": "ferrimagnetic", "kind_of_order_is_decided_in_this_method": true, "net_moment_μB_per_formula_unit": 4.0, "dimensions_of_bonding": 3, "is_polar": false, "nearest_neighbours_Å": {"P–O": 1.5, "Ni–O": 1.95, "K–O": 2.72}, "neighbours": {"K": "8 O at 2.72 to 3.14 Å [2 more O at 3.55 Å]", "Ni1": "5 O at 1.95 to 2.08 Å [NiO₅ trigonal bipyramid]", "Ni2 and Ni3": "6 O at 1.96 to 2.31 Å [NiO₆ octahedron, uneven bonds, angles 68 to 116°]", "P1, P2 and P3": "4 O at 1.50 to 1.61 Å", "O1 and O6": "1 P at 1.58 to 1.61 Å and 3 Ni at 2.06 to 2.13 Å", "O2, O3 and O5": "1 P at 1.54 to 1.55 Å and 2 Ni at 1.99 to 2.06 Å", "O4": "1 P at 1.50 Å, 1 Ni at 1.96 Å (P–O–Ni 170°) and 2 K at 3.14 Å", "O7": "1 P at 1.51 Å, 1 Ni at 1.95 Å (P–O–Ni 142°) and 1 K at 2.72 Å", "O8 and O9": "1 P at 1.53 to 1.57 Å, 2 Ni at 2.06 to 2.31 Å and 1 K at 2.76 to 2.89 Å"}, "shortest_distances_of_other_pairs_Å": {"Ni–Ni": 3.07, "K–P": 3.23, "K–K": 3.96, "K–Ni": 3.98}, "lowest_mixture_of_other_formulas": [{"formula": "K4Ni7(PO4)6", "space_group": "Cm", "share_of_atoms": 0.512, "formation_energy_eV_per_atom": -2.161, "structure_is_by_analogy": true}, {"formula": "Ni3(PO4)2", "space_group": "P2_1/c", "share_of_atoms": 0.487, "formation_energy_eV_per_atom": -1.996, "structure_is_from": "the Materials Project"}], "energy_above_that_mixture_meV_per_atom": 6}, "measured": ["Measured: volume 11.83 Å³/atom (diffraction)."], "structure": {"cell": {"a": 9.496, "b": 16.249, "c": 6.147}, "sites": [["K", "4g", 0.2009, 0.0331, 0], ["Ni", "4g", 0.0342, 0.5923, 0], ["Ni", "4g", 0.4892, 0.6426, 0], ["Ni", "8h", 0.2485, 0.796, 0.2495], ["P", "4g", 0.0468, 0.2206, 0], ["P", "4g", 0.2946, 0.4636, 0], ["P", "4g", 0.4598, 0.1625, 0], ["O", "4g", 0.1091, 0.3109, 0], ["O", "4g", 0.1147, 0.7741, 0], ["O", "4g", 0.1348, 0.4797, 0], ["O", "4g", 0.3657, 0.546, 0], ["O", "4g", 0.3781, 0.8259, 0], ["O", "4g", 0.3877, 0.2521, 0], ["O", "8h", 0.0886, 0.6172, 0.2988], ["O", "8h", 0.1069, 0.1829, 0.2088], ["O", "8h", 0.159, 0.9097, 0.3015]], "relaxed_in": "r²SCAN+U (U = 2.4 eV on Ni)", "before_relaxation": {"source": "a calculated one from the Materials Project", "space_group": "Pnnm", "cell": {"a": 9.457, "b": 16.179, "c": 6.129}, "sites": [["K", "4g", 0.2017, 0.0323, 0], ["Ni", "4g", 0.0335, 0.5926, 0], ["Ni", "4g", 0.4894, 0.6428, 0], ["Ni", "8h", 0.2484, 0.7957, 0.2494], ["P", "4g", 0.0471, 0.2203, 0], ["P", "4g", 0.2951, 0.4635, 0], ["P", "4g", 0.4605, 0.1621, 0], ["O", "4g", 0.1096, 0.311, 0], ["O", "4g", 0.1146, 0.7742, 0], ["O", "4g", 0.135, 0.4798, 0], ["O", "4g", 0.3665, 0.5459, 0], ["O", "4g", 0.3771, 0.8262, 0], ["O", "4g", 0.3879, 0.2518, 0], ["O", "8h", 0.0876, 0.6167, 0.2985], ["O", "8h", 0.1075, 0.1827, 0.2092], ["O", "8h", 0.1584, 0.9093, 0.3012]]}}, "notes_on_the_results": {"notes": ["Through its 5 O, Ni1 shares an edge with 1 Ni, and corners with 2 Ni (Ni–O–Ni 121°) and 5 P. Through its 6 O, Ni2 shares edges with 2 Ni and 1 P, and corners with 2 Ni (Ni–O–Ni 114°) and 4 P. Through its 6 O, Ni3 shares edges with 3 Ni and 1 P, and corners with 2 Ni (Ni–O–Ni 114 to 121°) and 4 P. Through its 4 O, P1 shares edges with 2 Ni, and corners with 5 Ni. Through its 4 O, P2 shares an edge with 1 Ni, and corners with 5 Ni. Through its 4 O, P3 shares corners with 7 Ni. That count leaves out K.", "The relaxed crystal is itself among the listed phases, one from the Materials Project, and the Materials Project or the COD lists a sample in its space group.", "Occupations of the d shells' natural orbitals, out of 1 for each spin, with U = 2.4 eV on Ni: Ni1, majority 1.00 × 4, 0.99 and minority 1.00 × 3, 0.13, 0.10; Ni2, majority 1.00 × 4, 0.99 and minority 1.00 × 3, 0.12, 0.11; Ni3, majority 1.00 × 5 and minority 1.00 × 3, 0.13, 0.12.", "The band gap runs from the top of the valence bands at Γ in the majority spin to the bottom of the conduction bands at Γ in the other. The least direct gap within one spin lies at Γ."]}, "run_times": {"relaxation_and_ground_state": ["The learned potential PET-OMat, first guess at the structure, which DFT may not use (80 atoms): 15 s on 4 vCPUs (Intel Xeon).", "r²SCAN+U single point, 87 runs: from 23 s (80 atoms, 12 k-points, spin-polarised, light settings) to 2.0 min (80 atoms, 40 k-points, spin-polarised) on 16 vCPUs, summing to 70 min.", "r²SCAN+U relaxation (80 atoms, 12 k-points, spin-polarised, 5 steps): 57 s on 16 vCPUs (Intel Xeon).", "r²SCAN+U single point with band energies, 2 runs (80 atoms, 40 k-points, spin-polarised): 72 s (bands at 4 k-points) and 2.1 min (bands at 40 k-points) on 16 vCPUs.", "Together these used 20 vCPU-hours."]}}